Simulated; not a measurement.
{"formula": "Ni3CoSe2S2", "space_group": "Cmm2", "property": "magnetocrystalline anisotropy and orbital moments", "method": {"name": "r²SCAN with spin–orbit coupling, in the projected form, by second variation, summed by tetrahedra", "program": "dft", "known_error": "On 20 ferromagnetic metals in our tests, given their measured structures and orders, it had the measured easy direction for 16 and the anisotropy constant within a factor of two for 10, but another order can reverse its sign. r²SCAN has no unique form for spins that can tilt. On 60 random magnets with small cells, in the DFT code but with smearing, older PAW data and coarser k-meshes, the spin–orbit part in its multicollinear form, which we trust less, differed from the projected form's by a median of 21%, and had the other sign for 6. In the projected form, second variation came within 10% of self-consistent runs for 56 of the 58 of those that had both."}, "notes": ["The anisotropy is for 0 K, and includes the dipolar energy. We haven't tested the orbital moments against measurements.", "An element's sites are numbered as they come in the structure.", "The remaining notes are on the crystal's structure and ground state.", "Without a U, r²SCAN can turn an insulating sulfide or selenide with moments into a metal, as r²SCAN did GaV₄S₈ in our tests, though most such metals had no gap in HSE06 either.", "r²SCAN can give a metal moments that are too large, or that the real one lacks, and can choose the wrong order."], "structure": {"cell": {"a": 7.265, "b": 7.434, "c": 5.187}, "sites": [["Ni", "2a", 0, 0, 0], ["Ni", "4c", 0.25, 0.25, 0.4758], ["Co", "2a", 0, 0, 0.4922], ["Se", "4d", 0.2632, 0, 0.746], ["S", "4e", 0, 0.2379, 0.2459]], "relaxed_in": "r²SCAN", "starting_structure": "a calculated one from the Open Quantum Materials Database"}, "values": {"anisotropy_constant_MJ_per_m3": 0.18, "anisotropy_energy_meV_per_magnetic_atom": 0.16, "easy_axis": "b", "direction_is_clear_of_the_k_point_error": true, "spin_magnetisation_T": 0.13, "orbital_moments_μB": {"spins along b": {"Ni1": 0.008, "Ni2": 0.015, "Co": 0.056, "S": 0.002}, "spins along c": {"Ni1": 0.01, "Ni2": 0.016, "Co": 0.044, "S": 0.003}}}, "ground_state": {"method": "r²SCAN", "program": "dft", "energy_above_hull_meV_per_atom": 67, "magnetic_order": "ferromagnetic"}, "notes_on_the_results": {"notes": ["Spin–orbit coupling is added to the collinear state by second variation. In r²SCAN the spin moments within atomic spheres are Ni2 −0.04, Co 1.56 μB.", "The easiest direction is b. Spins along c cost 0.160 meV per magnetic atom more, and along a, the hardest, 0.163. The barrier between the first two is K = 0.183 MJ/m³, to within about 0.040 from the k-points and how they are summed.", "In meV per magnetic atom, the energy along c less that along b is made of +0.155 from spin–orbit coupling in second variation with smearing, +0.005 from removing the smearing and +0.000 from the dipolar fields between the atoms (without a sample's shape). Half the change in each element's spin–orbit energy is Ni −0.118, Co +0.075, Se +0.208, S −0.016. That splits what two elements cause together equally between them, and would add up to the first part if second order were exact.", "Orbital moments are means over a site's atoms, projected on orthogonalised (Löwdin) atomic orbitals, in second variation, and positive where parallel to the atom's spin.", "The anisotropy field 2|K|/M would be 3.57 T and the hardness 3.72, but no field, magnetic hardness or energy product is given as a value where μ₀M is under 0.2 T.", "The dipolar part is summed over the spin density of the run without spin–orbit coupling. It leaves out each atom's field on itself, taking an atom to be all the points that lie nearest to it.", "In its projected form, r²SCAN sees the spin density only along the direction that is being tested, so a tilt of the spins away from that direction has no exchange field.", "The finest k-mesh has 6,750 points. The directions' energies are summed on it by tetrahedra, which have no smearing but converge more slowly with the k-mesh. The density, the spin and orbital moments and the elements' shares have a Gaussian smearing of 0.1 eV. The PAW data and the cutoff, of 561 eV, are the defaults of the DFT code."]}, "run_times": {"this_property": ["r²SCAN single point (8 atoms, 250 k-points, spin-polarised): 82 s on 4 vCPUs (Intel Xeon).", "NumPy and SciPy, dipolar sum over the spin density: 8 s on 4 vCPUs (Intel Xeon).", "r²SCAN single point with force-theorem magnetic anisotropy, continued from the converged state, 2 runs (8 atoms, 250 k-points, spin-polarised): 11 min (2,000-point k-mesh for the non-self-consistent bands) and 25 min (6,750-point k-mesh for the non-self-consistent bands) on 4 vCPUs (Intel Xeon).", "Together these used 2.4 vCPU-hours."]}}